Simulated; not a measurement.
{"formula": "Hf2TiN3", "space_group": "I4/mmm", "property": "Bader charges", "method": {"name": "r²SCAN, with Bader's analysis of the density", "program": "our DFT code", "known_error": "In our tests on over 100 crystals, our DFT code's and VASP's mean charges of an element differed by 0.01 e in the median, and by about 0.3 e at most, in perchlorates, where our DFT code's match a calculation with all the electrons."}, "notes": ["A Bader charge is not an oxidation state: in a salt it's usually smaller, and in an alloy it also counts how the atoms share the space.", "Our own script averages the atoms' charges, and gives any maximum of the density on a bond between two like atoms of a non-metal or metalloid to those atoms.", "Electrons between the atoms, as in an electride, count as an atom's unless the density has a maximum there.", "The values leave out spin–orbit coupling."], "structure": {"cell": {"a": 3.142, "c": 13.412}, "sites": [["Hf", "4e", 0, 0, 0.341], ["Ti", "2a", 0, 0, 0], ["N", "2b", 0, 0, 0.5], ["N", "4e", 0, 0, 0.1675]], "relaxed_in": "r²SCAN", "starting_structure": "a calculated one from the Alexandria database"}, "values": {"mean_charges_e": {"Hf": 2.13, "Ti": 1.65, "N": -1.97}, "mean_basin_volumes_Å3": {"Hf": 10.7, "Ti": 8.8, "N": 12.0}}, "ground_state": {"method": "r²SCAN", "program": "our DFT code", "energy_above_hull_meV_per_atom": 31, "magnetic_order": "none"}, "run_times": {"this_property": ["Our DFT code, r²SCAN single point with Bader charges (6 atoms, 1,600 k-points): 17 s on 4 vCPUs (AMD EPYC)."]}}